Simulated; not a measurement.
{"reaction": "[YMe3]2 → 2 YMe3", "what": "Splitting the dimer of trimethylyttrium, in the gas", "ligands": {"Me": "methyl"}, "about": "Each species is calculated as one uncharged molecule in vacuum, in its lowest form found, whatever its form in a real solid, liquid or vapour. Molecules are chosen to fill series, and some have never been made.", "series": ["Splitting the dimer of MMe3, in the gas", "Splitting the dimer of YZ3, in the gas"], "method": {"program": "The DFT code, in Gaussian basis sets, with all electrons and scalar relativity (X2C).", "structures": "Shapes, conformers and spins were searched with the learned potential OrbMol-v2. The lowest few of each spin were then relaxed in PBE0-D3(BJ), which also gave the harmonic vibrations. That used x2c-TZVPPall on C and H, and the energies' basis on other atoms.", "energies": "Single points on those structures, each with a search for lower electronic states, in x2c-TZVPPall (quadruple zeta from K on) with added diffuse functions, and with no counterpoise correction. Open shells are unrestricted, and so is a singlet where that lowers it. Each species has the spin that is lowest in ωB97M-V, which is the main method. ωB97M(2) is a double hybrid.", "CCSD(T)": "On restricted Hartree–Fock orbitals, in x2c-TZVPPall, plus MP2's change on going to x2c-QZVPPall with added diffuse functions. Hf to Hg instead have cc-pwCVTZ-PP and cc-pwCVQZ-PP, with core potentials. The valence is correlated, with any shells just under it, and the rest is frozen. It isn't extrapolated to a complete basis.", "thermal_terms": "An ideal gas at 1 bar, of rigid rotors with PBE0-D3(BJ)'s unscaled harmonic vibrations. The entropy of modes under about 100 cm⁻¹ is damped by Grimme's formula. Only one conformer counts, so entropies and free energies of floppy molecules are rough. All the methods share these terms, and the spin–orbit shift.", "charges_and_bond_orders": "Intrinsic charges and spin populations come from the DFT code's own form of intrinsic atomic orbitals, and bond orders are Wiberg–Mayer indices in similar orbitals.", "spin_orbit_coupling": "Its shift is that of self-consistent two-component PBE0, in a triple-zeta basis with spin–orbit core potentials on heavy atoms. A light degenerate radical has its first-order lowering instead, and a free F, Cl or Br atom has its hydride's shift plus that lowering (an atom's from the DFT code's built-in PBE atom)."}, "check_against_measurements": "This reaction counts as unchecked, as the check had too few cases like it. On 20 measured enthalpies of splitting dimers (halides of Li, Na, K, Al, Ga, In, Sn and Fe, and Al2Me6), ωB97M-V is off by a mean of 5 kJ/mol (3.1%), and passes the marks that were set beforehand.", "check_of_the_search": "Of 139 random reactions that were searched again, with 2.5 times the effort and other random starts, 0 of 263 species and 2 of 32 saddles came out over 4 kJ/mol lower. The largest fall in a barrier was 41 kJ/mol (13%). The reaction enthalpies moved by a mean of 0.1 kJ/mol (0.04%). That leaves out 1 whose repeat hadn't ended.", "products_less_reactants": {"enthalpy_at_298_K_kJ_per_mol": {"ωB97M-V": 221.0, "PBE0-D3(BJ)": 223.6, "r²SCAN-D4": 226.3, "ωB97M(2)": 230.7, "CCSD(T)": 236.4}, "agreement": "The 5 values agree on its sign. They span 15 kJ/mol, or 7% of ωB97M-V's.", "its_parts_kJ_per_mol": {"ωB97M-V electronic energy": 232.2, "spin–orbit shift": -0.1, "PBE0-D3(BJ) zero-point energy": -15.7, "heating to 298 K": 4.6}, "PBE0-D3(BJ)_entropy_at_298_K_J_per_mol_K": 212, "ωB97M-V_Gibbs_energy_at_1_bar_kJ_per_mol": {"298 K": 158, "500 K": 116, "700 K": 76}, "D3(BJ)_dispersion's_part_of_PBE0's_value_kJ_per_mol": 27.3}, "ceilings_on_the_rate": {"method": "A rough ceiling, as no path was searched: the equilibrium constant, times the rate at which the two products would rejoin if every collision of hard spheres 5 Å across did so, and at most kT/h. A barrier to rejoining, a change of spin or the need to line up makes the real rate lower, perhaps by powers of ten. It's the forward rate alone, in the high-pressure limit, so a small molecule at a reactor's pressure can be far slower, and a surface far faster. The rates aren't checked against measurements, and an error of 10 kJ/mol changes one 8-fold at 300 °C. The methods share their entropies, whose error can be tenfold too, and isn't in the spread.", "200 °C": {"log10_of_the_rate_per_s": {"ωB97M-V": -4.1, "PBE0-D3(BJ)": -4.4, "r²SCAN-D4": -4.7, "ωB97M(2)": -5.2, "CCSD(T)": -5.8}, "spread_across_methods_in_powers_of_ten": 1.7, "in_ωB97M-V": {"set_by": "the products' parting", "ΔH_kJ_per_mol": 220, "log10_of_the_prefactor_of_exp(−ΔH/RT)_per_s": 20.2}}, "300 °C": {"log10_of_the_rate_per_s": {"ωB97M-V": 0.1, "PBE0-D3(BJ)": -0.2, "r²SCAN-D4": -0.4, "ωB97M(2)": -0.8, "CCSD(T)": -1.3}, "spread_across_methods_in_powers_of_ten": 1.4, "in_ωB97M-V": {"set_by": "the products' parting", "ΔH_kJ_per_mol": 219, "log10_of_the_prefactor_of_exp(−ΔH/RT)_per_s": 20.0}}, "400 °C": {"log10_of_the_rate_per_s": {"ωB97M-V": 3.0, "PBE0-D3(BJ)": 2.8, "r²SCAN-D4": 2.5, "ωB97M(2)": 2.2, "CCSD(T)": 1.8}, "spread_across_methods_in_powers_of_ten": 1.2, "in_ωB97M-V": {"set_by": "the products' parting", "ΔH_kJ_per_mol": 218, "log10_of_the_prefactor_of_exp(−ΔH/RT)_per_s": 19.9}}}, "species": [{"species": "[YMe3]2", "name": "trimethylyttrium dimer", "formula": "C6H18Y2", "spin": "singlet", "starts_relaxed": {"by the learned potential": 56, "by DFT, until clearly higher": 4}, "in_PBE0-D3(BJ)": {"bonds_to_the_centre": [{"ligand": "Me", "count": 4, "binds": "bridging", "distances_Å": {"Y–C": [2.478, 2.586]}, "sum_of_those_bonds'_orders": 0.88, "ligand's_intrinsic_charge_e": -0.38}, {"ligand": "Me", "count": 2, "distances_Å": {"Y–C": 2.36}, "bond_order": 0.76, "relaxed_force_constant_N_per_m": 138, "ligand's_intrinsic_charge_e": -0.47}], "angles_degrees": {"C–Y–C": [74, 112, 120, 124]}, "distance_between_the_centres_Å": 2.68, "bond_order_between_the_centres": 0.26, "centre's_charge_e": {"intrinsic": 1.24, "Bader": 1.96}, "dipole_moment_D": 0.02, "highest_filled_level_eV": -6.3, "orbital_gap_eV": 5.21, "zero_point_energy_kJ_per_mol": 534.5, "entropy_at_298_K_J_per_mol_K": 585, "strongest_harmonic_infrared_bands_[cm⁻¹,km/mol]": [[422, 258], [433, 170], [543, 150], [3031, 88], [3064, 204]], "atoms_Å": "Y 0.000 0.000 0.000; C -1.790 -1.167 -1.254; H -2.159 -1.361 -2.276; H -1.675 -2.171 -0.824; H -2.649 -0.696 -0.756; C 1.190 -1.755 -1.478; H 1.430 -2.126 -0.466; H 0.706 -2.616 -1.960; H 2.176 -1.630 -1.947; C 0.015 -0.042 2.360; H -0.123 0.955 2.800; H -0.779 -0.674 2.782; H 0.960 -0.425 2.769; Y -0.010 0.050 -2.679; C -1.203 1.808 -1.404; H -1.446 2.132 -0.377; H -2.188 1.700 -1.879; H -0.722 2.690 -1.847; C -0.012 0.090 -5.039; H -0.484 0.993 -5.452; H -0.552 -0.762 -5.475; H 1.001 0.054 -5.463; C 1.776 1.222 -1.223; H 2.652 0.732 -0.780; H 2.114 1.492 -2.239; H 1.660 2.195 -0.725"}}, {"species": "YMe3", "name": "trimethylyttrium", "formula": "C3H9Y", "spin": "singlet", "starts_relaxed": {"by the learned potential": 16, "by DFT, until clearly higher": 1}, "in_PBE0-D3(BJ)": {"bonds_to_the_centre": [{"ligand": "Me", "count": 3, "distances_Å": {"Y–C": 2.338}, "bond_order": 0.81, "relaxed_force_constant_N_per_m": 141, "ligand's_intrinsic_charge_e": -0.48}], "angles_degrees": {"C–Y–C": [112]}, "centre's_charge_e": {"intrinsic": 1.43, "Bader": 2.0}, "dipole_moment_D": 3.74, "highest_filled_level_eV": -6.37, "orbital_gap_eV": 4.61, "zero_point_energy_kJ_per_mol": 259.4, "entropy_at_298_K_J_per_mol_K": 398, "strongest_harmonic_infrared_bands_[cm⁻¹,km/mol]": [[410, 77], [487, 201], [1140, 50], [3059, 87], [3076, 59]], "atoms_Å": "Y 0.000 0.000 0.000; C 1.477 -1.759 -0.440; H 2.182 -1.508 -1.243; H 2.077 -2.013 0.443; H 0.980 -2.689 -0.750; C -0.001 0.613 2.257; H 0.247 1.673 2.391; H 0.734 0.038 2.835; H -0.970 0.460 2.756; C 0.351 1.830 -1.413; H 1.197 1.662 -2.092; H -0.510 2.073 -2.051; H 0.577 2.741 -0.845"}}], "notes_on_the_results": {"remarks": ["The dimer is bridged by 4 Me."]}, "run_times": ["search over shapes, conformers and spins, with the learned potential OrbMol-v2, 2 runs (13 to 26 atoms): 56 to 268 s each on 4 vCPUs (AMD EPYC).", "PBE0-D3(BJ) relaxations and vibrations, in the DFT code (26 atoms): 1,067 s on 16 vCPUs (AMD EPYC).", "single points in four functionals, with PBE0's charges and bond orders, in the DFT code (26 atoms): 291 s on 16 vCPUs (Intel Xeon).", "PBE0-D3(BJ) relaxations and vibrations, in the DFT code (13 atoms): 414 s on 4 vCPUs (AMD EPYC).", "single points in four functionals, with PBE0's charges and bond orders, in the DFT code (13 atoms): 107 s on 4 vCPUs (AMD EPYC).", "PBE0 single points without and with spin–orbit coupling, in the DFT code (26 atoms): 31 s on 8 vCPUs (AMD EPYC).", "CCSD(T) in a triple-zeta basis, and MP2 in a quadruple-zeta one, in the DFT code (26 atoms): 36 s on one H200.", "PBE0 single points without and with spin–orbit coupling, in the DFT code (13 atoms): 11 s on 4 vCPUs (AMD EPYC).", "CCSD(T) in a triple-zeta basis, and MP2 in a quadruple-zeta one, in the DFT code (13 atoms): 45 s on 16 vCPUs (AMD EPYC)."]}